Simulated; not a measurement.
{"material": "amorphous SiO₂/largely crystalline HfO₂ with an oxide layer of 75% Ti and 25% Bi", "family": "dipole layers between amorphous silica and largely crystalline hafnia", "design": {"dopant": "Ti", "codopant": "Bi", "share": 25}, "added_cations_1e14_per_cm2": {"Bi": 1.81, "Ti": 5.44}, "method": "Learned potentials made this structure. NEP89 quenched the two films, and PET-MAD relaxed them, and then, with every mass set to 25 u, melted the middle of the stack at 5000 K, held it at 3200 K for 4.5 ps, cooled it to 1400 K in 9 ps and then to 100 K, and relaxed it. r²SCAN at 500 eV (PAW, Γ point, dipole correction) then relaxed it for up to 12 steps, towards 0.12 eV/Å. Atoms tagged 0 stayed where the potentials put them, and those tagged 2 moved as one body. The undoped stacks' and crystalline oxides' values were calculated beforehand in the DFT code, with the same PAW files. A threshold shift is the vacuum step of a blank, which is the same stack with a layer of HfO₂, less this stack's.", "check_against_measurements": "This method missed its check: for six elements, differences between mean shifts were 0.32 V off, where 0.25 was allowed and predicting no change gives 0.44. That supports a large change's direction, and not its size. The other quantities are unchecked. No measured shift was compared for Bi. Measured with Ti alone, in other stacks: about +0.25 V for 1 nm of its oxide (Maeng et al., Applied Physics Letters 96, 082905, 2010).", "limits": "There is no silicon channel, gate metal or fixed charge, and the layer was put at the interface by hand. The potentials have no explicit long-range electrostatics. PET-MAD's energies favour large dipoles more than r²SCAN's do, so it probably exaggerates differences between layers. The slab's free faces can set its gap. The melt's height is fixed by an assumed volume for each oxide, which the added thickness mostly repeats.", "note": "This is one small glass. Its step scatters from glass to glass by 0.6 to 1.2 V, depending on the layer, so only the mean of many is a prediction. A state's shares are as the DFT code divides it among the atoms, and another division would give other shares.", "zero_of_the_shifts": "The blank only adds HfO₂ to HfO₂, which should shift nothing, yet its vacuum step lies 0.26 ± 0.05 V from that of the stack with no layer, for an unknown cause. So the zero of these shifts is unsure by about that much, and those from the blank were mostly more negative than the measured ones.", "threshold_shift_of_all_cells_V": {"mean": -0.28, "standard_error": 0.057, "cells": 126, "mean_from_the_stack_with_no_layer": -0.018}, "r2SCAN": {"vacuum_step_hafnia_less_silica_eV": -1.243, "slab_gap_eV": 2.939, "highest_filled_state_shares": {"O": 0.95, "Si": 0.0, "Hf": 0.05, "Bi": 0.0, "Ti": 0.0}, "lowest_empty_state_shares": {"O": 0.21, "Si": 0.01, "Hf": 0.02, "Bi": 0.01, "Ti": 0.75}, "threshold_shift_V": -0.096, "largest_force_left_eV_per_angstrom": 0.116, "dopants": {"Bi": {"effective_coordination_number": 3.68, "oxygen_bond_angstrom": 2.181, "share_of_its_oxygens_on_Si": 0.5, "share_of_its_oxygens_on_Hf": 0.5}, "Ti": {"effective_coordination_number": 4.78, "oxygen_bond_angstrom": 1.893, "share_of_its_oxygens_on_Si": 0.28, "share_of_its_oxygens_on_Hf": 0.76}}, "Si_O_Si_bridges": 41, "oxygens_on_one_Si": 14, "O_O_bonds": 0}, "structure_from_the_learned_potentials": {"cell_angstrom": [10.5, 10.5, 29.0], "elements": "O Si O O O O Si O O O Si O O O Si O O Si O Si O Si O O O Si O Si Si O Si Si O O O O Si O O O O O Si O O O O O Si Si Si Si O O O O O O O O Si O O Si Si Si O O Si O Si O Hf O O O Hf Hf Hf O O O Hf Hf O O O Hf Hf O O Hf O O O O Hf O O Hf Hf Hf O O O O O O Hf O Hf O O O O O Hf O Hf Hf O Hf O Hf O O O O O O Hf O Hf O O O O O Hf Hf O O O O O O O Bi O Ti O O Ti O O O O Ti O Ti O Ti O Bi O Ti O", "tags": "10101111011001011011101010001011110111000010000100101010010000010110110022222221112212211212111112211222112221112121212121212121221122121211121111111111111111111111111", "positions_angstrom": [[9.69, 4.175, 18.511], [9.276, 6.598, 8.728], [1.177, 10.119, 9.933], [2.996, 5.014, 5.01], [8.929, 3.038, 10.004], [8.499, 8.434, 11.772], [0.003, 5.003, 12.78], [10.363, 10.186, 12.272], [1.563, 6.036, 6.741], [8.766, 6.268, 10.199], [0.076, 0.391, 10.825], [9.256, 2.443, 7.295], [2.486, 1.594, 8.735], [8.098, 1.36, 15.731], [8.118, 1.306, 7.184], [6.878, 1.858, 11.202], [4.346, 7.539, 11.035], [5.619, 5.34, 8.282], [3.417, 0.466, 11.093], [2.667, 0.285, 9.687], [4.343, 8.307, 18.096], [3.418, 9.474, 7.264], [0.52, 5.33, 16.206], [8.483, 7.932, 8.209], [6.035, 4.936, 15.798], [4.455, 5.193, 5.713], [5.246, 6.572, 5.351], [1.819, 4.564, 6.078], [6.863, 1.603, 12.831], [4.248, 5.209, 7.371], [4.69, 0.945, 14.876], [0.053, 3.271, 10.145], [10.3, 3.938, 14.017], [0.316, 4.405, 11.299], [0.328, 7.123, 8.674], [6.753, 6.557, 11.824], [8.918, 9.631, 12.786], [4.681, 5.511, 12.692], [0.644, 3.569, 8.582], [4.739, 2.2, 7.428], [10.146, 8.079, 6.3], [4.772, 8.794, 6.689], [8.315, 6.832, 11.637], [6.522, 4.073, 7.762], [7.016, 1.912, 6.15], [3.622, 9.763, 8.867], [6.17, 6.789, 7.809], [7.124, 2.878, 13.752], [5.922, 2.996, 6.671], [5.887, 7.631, 6.436], [8.0, 1.684, 10.026], [8.675, 8.676, 6.784], [0.633, 1.925, 10.848], [8.685, 10.321, 6.832], [9.057, 0.451, 10.245], [0.257, 4.085, 5.975], [2.465, 3.141, 6.599], [1.284, 5.873, 13.328], [2.119, 8.528, 7.118], [7.323, 1.287, 8.599], [10.026, 3.853, 7.428], [3.101, 0.407, 6.532], [5.366, 3.873, 5.411], [5.232, 6.224, 11.306], [0.922, 7.451, 7.18], [9.542, 8.324, 15.556], [6.966, 8.198, 18.158], [9.201, 5.213, 7.829], [10.095, 4.081, 15.65], [5.372, 5.35, 9.901], [3.167, 1.871, 7.279], [7.318, 8.254, 5.946], [9.779, 2.406, 22.46], [8.424, 9.409, 23.92], [3.174, 5.905, 23.93], [8.424, 5.905, 23.922], [9.792, 5.904, 22.453], [7.123, 4.153, 23.559], [9.792, 9.406, 22.452], [1.737, 4.108, 18.26], [4.305, 5.877, 20.259], [1.426, 0.688, 18.266], [1.877, 7.655, 23.56], [7.129, 7.656, 23.552], [8.581, 7.148, 16.044], [8.366, 0.669, 21.97], [5.974, 2.407, 23.988], [0.358, 2.454, 18.742], [8.337, 7.773, 19.784], [3.116, 4.148, 21.979], [9.93, 7.619, 18.472], [1.87, 0.657, 23.567], [3.234, 7.284, 15.055], [7.364, 5.842, 18.9], [4.362, 0.667, 18.519], [9.463, 5.93, 20.335], [7.03, 6.468, 16.968], [0.722, 2.406, 23.99], [5.645, 4.153, 22.175], [4.674, 5.823, 14.644], [3.114, 4.136, 19.87], [4.54, 5.906, 22.458], [0.396, 4.153, 22.177], [5.984, 5.911, 23.98], [1.844, 2.397, 20.13], [5.141, 2.178, 15.831], [3.128, 7.658, 21.976], [5.644, 0.66, 22.176], [4.528, 2.407, 22.467], [6.95, 3.268, 17.926], [2.876, 0.605, 19.854], [1.781, 5.866, 20.156], [5.985, 9.404, 23.982], [6.981, 9.404, 20.3], [5.655, 7.657, 22.164], [0.33, 0.504, 14.864], [7.123, 0.658, 23.559], [9.542, 2.373, 20.332], [4.539, 9.407, 22.46], [0.905, 9.092, 18.063], [3.166, 2.408, 23.948], [3.141, 7.527, 19.805], [8.367, 4.146, 21.971], [7.035, 3.11, 15.82], [0.733, 5.909, 23.984], [4.351, 9.338, 20.348], [3.173, 9.408, 23.932], [6.962, 2.411, 20.214], [0.396, 0.66, 22.176], [3.115, 0.669, 21.981], [8.111, 4.124, 19.73], [1.875, 9.24, 19.83], [1.871, 4.153, 23.566], [8.416, 2.407, 23.939], [9.769, 9.495, 16.697], [0.406, 7.656, 22.167], [4.363, 2.429, 20.373], [8.379, 7.658, 21.966], [8.233, 0.656, 19.869], [0.429, 5.838, 18.716], [9.492, 9.491, 20.216], [0.732, 9.403, 23.983], [0.106, 2.702, 16.42], [4.303, 3.586, 18.208], [2.563, 9.321, 13.297], [6.725, 0.578, 18.456], [8.564, 4.408, 15.969], [4.329, 9.401, 12.128], [4.91, 9.975, 15.547], [4.065, 8.537, 16.316], [9.372, 1.108, 18.175], [3.082, 1.149, 14.721], [1.9, 10.198, 14.708], [7.859, 0.326, 12.925], [0.552, 7.837, 15.199], [8.918, 8.974, 14.244], [1.914, 7.292, 18.054], [5.742, 9.541, 18.951], [5.408, 1.01, 13.403], [5.643, 2.209, 18.864], [9.223, 6.009, 12.711], [1.613, 6.336, 15.024], [2.32, 9.421, 16.408], [2.994, 3.064, 16.591], [3.107, 4.808, 15.346], [9.66, 0.931, 16.291], [5.545, 7.352, 15.828]]}, "structure_after_r2SCAN": {"cell_angstrom": [10.5, 10.5, 29.0], "elements": "O Si O O O O Si O O O Si O O O Si O O Si O Si O Si O O O Si O Si Si O Si Si O O O O Si O O O O O Si O O O O O Si Si Si Si O O O O O O O O Si O O Si Si Si O O Si O Si O Hf O O O Hf Hf Hf O O O Hf Hf O O O Hf Hf O O Hf O O O O Hf O O Hf Hf Hf O O O O O O Hf O Hf O O O O O Hf O Hf Hf O Hf O Hf O O O O O O Hf O Hf O O O O O Hf Hf O O O O O O O Bi O Ti O O Ti O O O O Ti O Ti O Ti O Bi O Ti O", "tags": "10101111011001011011101010001011110111000010000100101010010000010110110022222221112212211212111112211222112221112121212121212121221122121211121111111111111111111111111", "positions_angstrom": [[10.212, 3.85, 18.304], [9.276, 6.598, 8.728], [1.13, 10.079, 9.7], [2.996, 5.014, 5.01], [8.953, 2.984, 10.023], [8.637, 8.34, 11.784], [0.152, 4.922, 12.712], [10.577, 10.054, 12.123], [1.563, 6.036, 6.741], [8.779, 6.221, 10.186], [0.117, 0.32, 10.704], [9.256, 2.443, 7.295], [2.486, 1.594, 8.735], [8.599, 1.2, 15.483], [8.118, 1.306, 7.184], [6.917, 1.7, 11.161], [4.414, 7.398, 11.069], [5.619, 5.34, 8.282], [3.238, 0.398, 11.112], [2.616, 0.268, 9.65], [4.869, 7.924, 17.926], [3.418, 9.474, 7.264], [0.915, 5.142, 16.064], [8.483, 7.932, 8.209], [6.398, 4.624, 15.664], [4.455, 5.193, 5.713], [5.246, 6.572, 5.351], [1.819, 4.564, 6.078], [7.071, 1.44, 12.763], [4.248, 5.209, 7.371], [5.113, 0.591, 14.87], [0.081, 3.215, 10.117], [10.492, 3.808, 13.9], [0.392, 4.357, 11.219], [0.328, 7.123, 8.674], [6.838, 6.519, 11.873], [9.17, 9.531, 12.737], [4.85, 5.235, 12.585], [0.644, 3.569, 8.582], [4.739, 2.2, 7.428], [10.146, 8.079, 6.3], [4.772, 8.794, 6.689], [8.409, 6.749, 11.657], [6.522, 4.073, 7.762], [7.016, 1.912, 6.15], [3.622, 9.763, 8.867], [6.17, 6.789, 7.809], [7.324, 2.746, 13.631], [5.922, 2.996, 6.671], [5.887, 7.631, 6.436], [8.046, 1.622, 10.003], [8.675, 8.676, 6.784], [0.659, 1.854, 10.783], [8.685, 10.321, 6.832], [9.088, 0.379, 10.172], [0.257, 4.085, 5.975], [2.465, 3.141, 6.599], [1.503, 5.722, 13.187], [2.119, 8.528, 7.118], [7.323, 1.287, 8.599], [10.026, 3.853, 7.428], [3.101, 0.407, 6.532], [5.366, 3.873, 5.411], [5.339, 6.112, 11.304], [0.922, 7.451, 7.18], [9.976, 8.151, 15.413], [7.472, 7.845, 17.93], [9.201, 5.213, 7.829], [10.453, 3.9, 15.543], [5.465, 5.288, 9.888], [3.167, 1.871, 7.279], [7.318, 8.254, 5.946], [10.422, 2.065, 22.22], [9.067, 9.068, 23.681], [3.816, 5.564, 23.69], [9.067, 5.564, 23.682], [10.435, 5.563, 22.213], [7.765, 3.812, 23.32], [10.435, 9.066, 22.212], [2.253, 3.821, 18.05], [4.905, 5.557, 20.021], [1.924, 0.374, 18.133], [2.52, 7.314, 23.32], [7.772, 7.315, 23.312], [9.023, 6.923, 15.767], [9.008, 0.328, 21.73], [6.617, 2.066, 23.748], [0.922, 2.16, 18.555], [8.845, 7.379, 19.519], [3.759, 3.807, 21.739], [10.345, 7.207, 18.171], [2.512, 0.316, 23.328], [3.633, 7.0, 14.938], [7.918, 5.537, 18.7], [4.906, 0.323, 18.286], [10.049, 5.601, 20.114], [7.536, 6.122, 16.716], [1.364, 2.065, 23.75], [6.288, 3.812, 21.936], [5.054, 5.552, 14.515], [3.689, 3.845, 19.646], [5.182, 5.565, 22.218], [1.039, 3.812, 21.937], [6.627, 5.57, 23.74], [2.439, 2.112, 19.916], [5.63, 1.825, 15.79], [3.771, 7.317, 21.736], [6.286, 0.319, 21.936], [5.17, 2.066, 22.227], [7.436, 2.994, 17.771], [3.447, 0.305, 19.639], [2.372, 5.527, 19.944], [6.628, 9.063, 23.742], [7.636, 9.08, 20.048], [6.297, 7.316, 21.924], [0.83, 0.246, 14.702], [7.765, 0.317, 23.319], [10.141, 2.032, 20.122], [5.182, 9.066, 22.22], [1.232, 8.827, 18.131], [3.808, 2.068, 23.708], [3.695, 7.21, 19.593], [9.009, 3.806, 21.731], [7.442, 2.854, 15.68], [1.375, 5.568, 23.744], [4.993, 9.004, 20.123], [3.816, 9.068, 23.692], [7.558, 2.045, 19.99], [1.038, 0.319, 21.937], [3.757, 0.328, 21.741], [8.653, 3.794, 19.516], [2.491, 8.952, 19.721], [2.514, 3.812, 23.326], [9.059, 2.066, 23.699], [10.241, 9.263, 16.592], [1.049, 7.315, 21.927], [4.965, 2.09, 20.142], [9.022, 7.317, 21.726], [8.799, 0.344, 19.62], [0.97, 5.519, 18.516], [10.19, 9.158, 19.782], [1.374, 9.062, 23.743], [0.549, 2.501, 16.186], [4.802, 3.25, 17.988], [3.21, 9.087, 13.258], [7.28, 0.248, 18.225], [8.929, 4.245, 15.933], [4.603, 9.415, 11.744], [5.463, 9.653, 15.507], [4.525, 8.228, 16.18], [9.884, 0.885, 17.941], [3.511, 0.8, 14.786], [2.347, 9.818, 14.652], [8.169, 0.27, 12.84], [0.99, 7.704, 14.979], [9.284, 8.945, 14.212], [2.334, 7.066, 17.958], [6.314, 9.198, 18.718], [5.696, 0.725, 13.347], [6.17, 1.861, 18.644], [9.359, 5.919, 12.692], [1.986, 6.132, 14.854], [2.821, 9.1, 16.318], [3.438, 2.788, 16.385], [3.466, 4.544, 15.176], [10.141, 0.703, 16.067], [6.006, 7.036, 15.636]]}, "run_times": ["melt and quench of 2 cells with the learned potential PET-MAD, 64 runs (167 atoms): 2,158 to 6,281 s each on 4 vCPUs (AMD EPYC, Intel Xeon).", "r²SCAN relaxation, 128 runs (167 atoms): 103 to 1,185 s each on 16 vCPUs (AMD EPYC, Intel Xeon).", "HSE06 single point, 4 runs (167 atoms): 488 to 725 s each on 16 vCPUs (AMD EPYC, Intel Xeon)."]}